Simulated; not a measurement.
{"formula": "Mn4Ni5Si3", "space_group": "Amm2", "property": "magnetic ground state among collinear orders", "method": {"name": "r²SCAN", "program": "dft", "known_error": "On metals of V to Ni other than oxides and halides in our tests, it told rightly whether a magnet has a net moment or is an antiferromagnet in 82 of 96, made strong magnets' net moments 14% too large on average, and gave moments to 13 of 22 that have no magnetic order. Its competing phases and elements may have used any of our builds. Put on one zero, their energies agreed within 0.13 meV per atom in nine of ten, but about one magnetic run in fifty ended in another state."}, "notes": ["The moments are spins alone, and a site's is that within a sphere whose radius is about 0.4 of its atom's shortest bond.", "A label such as Mn1 counts that element's sites, in the structure's order.", "Plain r²SCAN's moments in the antiferromagnetic metals that we tested were about right where the measured ones are large, but 1 to 2 μB too high where those are about 2 μB or less. Plain r²SCAN also gives moments, small or large, to many metals that have no magnetic order.", "r²SCAN's large moments on Mn made several metals' volumes over 5% too large in our tests."], "caution": "Some of these results are doubtful; see the notes after them.", "structure": {"cell": {"a": 7.441, "b": 4.769, "c": 8.123}, "sites": [["Mn", "4c", 0.1799, 0, 0], ["Mn", "4c", 0.3111, 0, 0.3312], ["Ni", "2a", 0, 0, 0.4895], ["Ni", "4d", 0, 0.2456, 0.2476], ["Ni", "4e", 0.5, 0.2494, 0.0908], ["Si", "2b", 0.5, 0, 0.8503], ["Si", "4c", 0.2418, 0, 0.6565]], "relaxed_in": "r²SCAN", "starting_structure": "a calculated one from the Alexandria database"}, "values": {"magnetic_order": "antiferromagnetic", "kind_of_order_is_decided_in_this_method": true, "net_moment_μB_per_formula_unit": 0.0, "site_moments_μB": {"Mn1": [3.8, -3.8], "Mn2": [3.8, -3.8]}, "list_of_orders": [{"order": "the ground state's order (spins opposed in all of the Mn1–Mn1 pairs at 2.71 Å, all of the Mn2–Mn2 pairs at 2.85 Å, all of the Mn1–Mn2 pairs at 2.87 Å and half at 2.91 Å)", "energy_meV_per_magnetic_atom": -8.3}, {"order": "parallel spins", "energy_meV_per_magnetic_atom": 0}, {"order": "spins opposed in all of the Mn1–Mn1 pairs at 2.71 Å, none of the Mn2–Mn2 pairs at 2.85 Å, all of the Mn1–Mn2 pairs at 2.87 Å and all at 2.91 Å", "energy_meV_per_magnetic_atom": 5.5}]}, "ground_state": {"method": "r²SCAN", "program": "dft", "energy_above_hull_meV_per_atom": 37}, "notes_on_the_results": {"notes": ["By their coarse meshes of k-points, the list's energies can be several meV off.", "Spins are opposed in all of the Mn1–Mn1 pairs at 2.68 Å and in all of the Mn2–Mn2 pairs at 2.81 Å.", "This is the lowest state found from 25 collinear starts. The list's distances and energies, per Mn, are from rougher runs with fewer k-points, on the structure relaxed from parallel spins. With the two compared states relaxed and with the full k-points, this state lies 13.7 meV per Mn below parallel spins. The list leaves out further states, from +10.3 up.", "In its magnetic order, a distortion strains the crystal by up to 0.6% and shifts atoms by up to 0.03 Å, which is averaged out in the structure that is given."]}}